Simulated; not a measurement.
{"formula": "Ca4SnSb", "space_group": "P4/mmm", "property": "Bader charges", "method": {"name": "r²SCAN, with Bader's analysis of the density", "program": "our DFT code", "known_error": "In our tests on over 100 crystals, our DFT code's and VASP's mean charges of an element differed by 0.01 e in the median, and by about 0.3 e at most, in perchlorates, where our DFT code's match a calculation with all the electrons."}, "notes": ["A Bader charge is not an oxidation state: in a salt it's usually smaller, and in an alloy it also counts how the atoms share the space.", "Our own script averages the atoms' charges, and gives any maximum of the density on a bond between two like atoms of a non-metal or metalloid to those atoms.", "Electrons between the atoms, as in an electride, count as an atom's unless the density has a maximum there.", "The values leave out spin–orbit coupling."], "values": {"mean_charges_e": {"Ca": 1.33, "Sn": -2.89, "Sb": -2.42}, "mean_basin_volumes_Å3": {"Ca": 17.8, "Sn": 71.0, "Sb": 65.5}}, "structure": {"cell": {"a": 5.282, "c": 7.441}, "sites": [["Ca", "4i", 0, 0.5, 0.2454], ["Sn", "1a", 0, 0, 0], ["Sb", "1d", 0.5, 0.5, 0.5]], "relaxed_in": "r²SCAN", "starting_structure": "a calculated one from the Alexandria database"}, "ground_state": {"method": "r²SCAN", "program": "our DFT code", "energy_above_hull_meV_per_atom": 43, "magnetic_order": "none"}, "run_times": {"this_property": ["Our DFT code, r²SCAN single point with Bader charges (6 atoms, 490 k-points): 21 s on 4 vCPUs (AMD EPYC)."]}}